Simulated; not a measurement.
{"formula": "Co2Fe3V(PO4)6", "space_group": "P1", "property": "orbital make-up of the electronic states", "method": {"name": "r²SCAN+U (U = 2.3 eV on Co, 2.5 eV on Fe and 1 eV on V), with Löwdin's projections of the states", "program": "our DFT code", "known_error": "In our tests on eleven compounds of Cr to Ni, VASP's U, which acts on other orbitals than our DFT code's, gave the d states 1 to 9 points more of the valence edge, in one made the lowest empty state another band's, and moved the d states' centre up by up to 0.4 eV and the anion's p down by up to 0.6 in the five where those were compared, while another choice of orbitals often changes a share by 10 to 60% of itself."}, "notes": ["Our DFT code projects the states on free atoms' orbitals, made orthogonal by Löwdin's method, and our own script averages over energy, so counts and shares are approximate.", "A shell's centre is the mean energy of the middle 80% of its filled states, over all its element's atoms, and its marks are the means around their 10% and 90% points. Its count includes its share of the bonds, so a formally empty shell has one too.", "What a shell has below the lowest energy that is counted, as in the 2s bands of N, O and F, is left out, so its count can be short.", "Energies are from the valence-band top, and states are counted down to −12 eV. A shell may have gaps between its marks, so its centre is a mean and needn't be a level. Weight in a distant band can pull a mark far out, and the centre too.", "The U lowers the filled states of the shell that it acts on and raises the empty ones, so these figures depend on its size.", "The shares of the highest filled and the lowest empty state are means over any states that are degenerate with them. Those within 0.3 eV can differ, since a flatter band nearby can outweigh that state.", "The rest of the states lies in shells that aren't named, such as most elements' outer s, or in no orbital, as between the atoms. Most metals' empty p shells aren't projected on, so their neighbours' counts and shares take in part of that weight.", "The remaining notes are on the crystal's structure and ground state.", "In our tests on oxides, the gap in r²SCAN with a U missed measured ones by 0.5 eV on average, and was about as often too wide as too narrow.", "r²SCAN+U can choose the wrong magnetic order, or give one to a crystal that really has none.", "With a U, an order of the d orbitals can distort a crystal far more than it really does."], "caution": "The crystal's structure or ground state is in some doubt; see the notes after the results.", "structure": {"cell": {"a": 8.4, "b": 8.422, "c": 8.424, "alpha": 60.92, "beta": 60.97, "gamma": 60.97}, "sites": [["Co", "1a", 0, 0, 0], ["Co", "1a", 0.4994, 0.498, 0.498], ["Fe", "1a", 0.1409, 0.1416, 0.1409], ["Fe", "1a", 0.6425, 0.6435, 0.6426], ["Fe", "1a", 0.8548, 0.854, 0.8539], ["V", "1a", 0.3534, 0.3527, 0.3513], ["P", "1a", 0.0447, 0.7446, 0.4532], ["P", "1a", 0.2453, 0.5434, 0.9519], ["P", "1a", 0.4541, 0.0453, 0.744], ["P", "1a", 0.543, 0.9525, 0.2454], ["P", "1a", 0.7447, 0.4542, 0.0442], ["P", "1a", 0.9531, 0.2451, 0.5432], ["O", "1a", 0.0013, 0.1715, 0.3899], ["O", "1a", 0.0138, 0.7998, 0.6152], ["O", "1a", 0.0576, 0.9061, 0.2575], ["O", "1a", 0.0899, 0.7393, 0.9503], ["O", "1a", 0.1227, 0.3189, 0.4837], ["O", "1a", 0.1718, 0.3902, 0.9988], ["O", "1a", 0.247, 0.5819, 0.428], ["O", "1a", 0.257, 0.0599, 0.9038], ["O", "1a", 0.3178, 0.4832, 0.1225], ["O", "1a", 0.3906, 0.0002, 0.1701], ["O", "1a", 0.4085, 0.5544, 0.7596], ["O", "1a", 0.4309, 0.2464, 0.5797], ["O", "1a", 0.4826, 0.1227, 0.3181], ["O", "1a", 0.4986, 0.8915, 0.6711], ["O", "1a", 0.5522, 0.76, 0.4087], ["O", "1a", 0.5804, 0.4286, 0.2453], ["O", "1a", 0.6153, 0.015, 0.8006], ["O", "1a", 0.6721, 0.4984, 0.8901], ["O", "1a", 0.7404, 0.9498, 0.0914], ["O", "1a", 0.7593, 0.4073, 0.5542], ["O", "1a", 0.7991, 0.6158, 0.0157], ["O", "1a", 0.8913, 0.6712, 0.4966], ["O", "1a", 0.9052, 0.2583, 0.0586], ["O", "1a", 0.9517, 0.0897, 0.7394]], "relaxed_in": "r²SCAN+U (U = 2.3 eV on Co, 2.5 eV on Fe and 1 eV on V)", "starting_structure": "a calculated one from the Materials Project"}, "values": {"filled_shells": {"Co 3d": {"electrons_per_atom": 7.1, "centre_eV": -2.53, "lower_mark_eV": -5.2, "upper_mark_eV": -0.5}, "Fe 3d": {"electrons_per_atom": 5.6, "centre_eV": -5.76, "lower_mark_eV": -7.8, "upper_mark_eV": -1.9}, "V 3d": {"electrons_per_atom": 2.8, "centre_eV": -4.64, "lower_mark_eV": -8.2, "upper_mark_eV": -1.5}, "P 3p": {"electrons_per_atom": 1.0, "centre_eV": -5.42, "lower_mark_eV": -7.4, "upper_mark_eV": -2.5}, "O 2p": {"electrons_per_atom": 5.1, "centre_eV": -3.25, "lower_mark_eV": -7.2, "upper_mark_eV": -0.7}}, "shares_within_0.3_eV_of_the_valence_band_top_percent": {"O 2p": 66, "Co 3d": 30, "Fe 3d": 2, "the rest": 1}, "shares_within_0.3_eV_of_the_conduction_band_bottom_percent": {"V 3d": 70, "O 2p": 25, "P 3p": 1, "Fe 3d": 1, "the rest": 3}, "shares_of_the_highest_filled_state_percent": {"Co 3d": 48, "O 2p": 47, "Fe 3d": 3, "the rest": 1}, "shares_of_the_lowest_empty_state_percent": {"V 3d": 73, "O 2p": 22, "P 3p": 1, "the rest": 4}, "other_spins_edge_below_the_valence_band_top_eV": 0.18, "other_spins_edge_above_the_conduction_band_bottom_eV": 0.0, "top_and_bottom_have_opposite_spins": false}, "ground_state": {"method": "r²SCAN+U", "program": "our DFT code", "energy_above_hull_meV_per_atom": 28, "magnetic_order": "ferrimagnetic", "kind_of_order_is_decided_in_this_method": false}, "notes_on_the_results": {"notes": ["The remaining notes are on the crystal's structure and ground state.", "The crystal's structure is within 0.1 Å of space group R3.", "The crystal's relaxation began in space group R3 with 36 atoms in the primitive cell, and didn't keep that symmetry.", "The magnetic order is undecided, since the lowest states are too close to rank with confidence.", "The electrons with a U may settle in several states, and this is the lowest that a search found in this cell."]}, "run_times": {"this_property": ["Our DFT code, r²SCAN+U single point with density of states (36 atoms, 4×4×4 k-mesh, 8×8×8 k-mesh for the density of states, spin-polarised): 12 min on 16 vCPUs (AMD EPYC)."]}}